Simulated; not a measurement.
{"formula": "FeSi", "space_group": "P2_13", "property": "the optical frequencies, with the atoms that move in each", "method": {"name": "lattice dynamics at Γ, starting from the crystal as relaxed in r²SCAN+rVV10", "program": "our DFT code", "run_in": "r²SCAN+rVV10", "as_run": ["Our DFT code calculated the vibrations at Γ from displacements in r²SCAN+rVV10, for the relaxed crystal, in its magnetic order and averaged over that order's domains."], "in_general": "The harmonic frequencies at the zone centre of the primitive cell are calculated in the ground state's own method and magnetic order, for a metal or an insulator. They leave out the longitudinal shift, anharmonicity and the rest of the zone, so they can't show that a crystal is stable. Against 15 or more crystals' measurements, r²SCAN's and HSE06's highest frequency was typically 2 or 3% off, more if soft. Our DFT code gives the force constants, or VASP the forces on displaced atoms, from which our own scripts take them. The scripts impose the crystal's symmetry and the acoustic sum rule, and find the modes."}, "notes": ["Our DFT code calculated the vibrations at Γ from displacements in r²SCAN+rVV10, for the relaxed crystal, in its magnetic order and averaged over that order's domains."], "values": {"lowest_optical_vibration_at_Γ_in_cm⁻¹": 216, "highest_vibration_at_Γ_without_the_longitudinal_shift_in_cm⁻¹": 463}, "structure": {"cell": {"a": 4.435}, "sites": [["Fe", "4a", 0.1107, 0.1107, 0.1107], ["Si", "4a", 0.4052, 0.4052, 0.4052]], "relaxed_in": "r²SCAN+rVV10", "starting_structure": "a calculated one from the Materials Project"}, "notes_on_the_results": {"notes": ["Optical vibrations at Γ in cm⁻¹, each with the element that has the largest share of its kinetic energy: 216 (×2, 56% Fe), 232 (×3, 66% Fe), 243 (97% Fe), 271 (×3, 73% Fe), 337 (×3, 56% Si), 339 (×2, 56% Si), 358 (×3, 71% Si), 407 (97% Si), 463 (×3, 79% Si).", "Each element's frequency in cm⁻¹, if one of its atoms moved in every primitive cell, all in step, with the other atoms held, as a root mean square over sites and directions: Fe 271 and Si 343. The root mean square of all the frequencies at Γ, with the three acoustic ones as zero, is 309 cm⁻¹."]}, "run_times": {"this_calculation": ["Our DFT code, r²SCAN+rVV10 finite-difference Γ-point phonons with their ground state (16 atoms, 504 k-points, spin-polarised): 80 min on 16 vCPUs (AMD EPYC)."]}}